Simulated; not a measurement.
{"formula": "BaBi3", "space_group": "C2/m", "property": "electric field gradients and quadrupole couplings", "method": {"name": "r²SCAN+rVV10", "program": "dft", "known_error": "In our tests on 74 crystals, 83 quadrupole couplings of various elements lay typically 10% from the measured ones, and within 25% four times in five, though small ones can be far off."}, "notes": ["The gradients are for atoms at rest. Vzz is the tensor's principal value of largest size. A coupling is the size of eQVzz/h, for the isotope's tabulated quadrupole moment Q (Stone, IAEA, INDC(NDS)-0833, 2021, and for Bi arXiv:2503.19488). A site's number counts its element's sites in the structure's order. The gradients are calculated with harder PAW data than usual, which can change the gradients at elements other than Bi by about a tenth.", "Spin–orbit coupling is left out, which can move the gradients at and beside Bi. In our tests it moved some heavy elements' by next to nothing, and Bi's in Bi₂Se₃ by over half."], "caution": "Some of these results are doubtful; see the notes after them.", "structure": {"cell": {"a": 11.123, "b": 8.667, "c": 6.686, "beta": 112.42}, "sites": [["Ba", "4i", 0.1644, 0, 0.3098], ["Bi", "4i", 0.4778, 0, 0.7637], ["Bi", "8j", 0.1388, 0.2101, 0.7884]], "relaxed_in": "r²SCAN+rVV10", "starting_structure": "a calculated one from the Alexandria database"}, "values": {"sites": {"Ba": {"Vzz_1e21_V_per_m2": 2.16, "asymmetry": 0.88, "isotope": "137Ba", "quadrupole_coupling_size_MHz": 12.3, "highest_NQR_line_MHz": 6.91}, "Bi1": {"Vzz_1e21_V_per_m2": -40.4, "asymmetry": 0.34, "Vzz_axis": "at 58° to its shortest bond (to Bi)", "isotope": "209Bi", "quadrupole_coupling_size_MHz": 412, "highest_NQR_line_MHz": 68.1}, "Bi2": {"Vzz_1e21_V_per_m2": -93.8, "asymmetry": 0.21, "Vzz_axis": "at 89° to its shortest bond (to Bi)", "isotope": "209Bi", "quadrupole_coupling_size_MHz": 957, "highest_NQR_line_MHz": 159}}}, "ground_state": {"method": "r²SCAN+rVV10", "program": "dft", "energy_above_hull_meV_per_atom": 20, "magnetic_order": "none"}, "notes_on_the_results": {"notes": ["By Löwdin's projections, Bi1's p orbital along the axis of Vzz holds 1.17 electrons, and the two across it 0.98 each on average; Bi2's p orbital along the axis of Vzz holds 1.41 electrons, and the two across it 0.98 each on average. These counts move charge from anions to cations, so they compare only between sites with like neighbours, and to about 0.03 electron. In our tests such counts followed large changes of a gradient, but not always those of about 10%.", "At Ba, a coarser mesh of k-points may change the gradient by up to a quarter, or by 0.04 × 10²¹ V/m² where it is small.", "Where the asymmetry is near 1, Vzz's sign and axis say little.", "The remaining notes are on the crystal's structure and ground state.", "Learned potentials relaxed some other structures of this formula and put them higher, and DFT didn't calculate them, so one may still be lower."]}, "run_times": {"this_property": ["r²SCAN+rVV10 single point with electric field gradients, 2 runs (8 atoms, 800 eV cutoff): 46 s (704 k-points) and 93 s (1,344 k-points) on 16 vCPUs.", "r²SCAN+rVV10 single point (8 atoms, 288 k-points): 18 s on 16 vCPUs (AMD EPYC).", "Together these used 42 vCPU-minutes."]}}